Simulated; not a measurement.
{"formula": "Ni2InO4", "space_group": "Fd-3m", "property": "magnetic moments under pressure", "method": {"name": "r²SCAN+U (U = 2.4 eV on Ni), from cells of slightly less and more volume with the shape and atoms relaxed, at 0 K", "program": "dft", "known_error": "In our tests of r²SCAN on three strongly magnetic metals, the net moment's fall with pressure was within 12% of the measured one in two of them, but three times too small in YFe₂, and in 29 crystals whose d ln m/d ln V was 1 or more, another meta-GGA found no magnetic order in half, and typically differed by a factor of two in the rest."}, "notes": ["The remaining notes are on the crystal's structure and ground state.", "r²SCAN+U can choose the wrong magnetic order, or give one to a crystal that really has none."], "caution": "The crystal's structure or ground state is in some doubt; see the notes after the results.", "structure": {"origin_choice": 2, "cell": {"a": 8.528}, "sites": [["Ni", "16c", 0, 0, 0], ["In", "8b", 0.375, 0.375, 0.375], ["O", "32e", 0.2357, 0.2357, 0.2357]], "relaxed_in": "r²SCAN+U (U = 2.4 eV on Ni)", "starting_structure": "a calculated one from the Open Quantum Materials Database"}, "values": {"log_moment_slope_with_log_volume": 0.6, "hydrostatic_bulk_modulus_GPa": 180}, "ground_state": {"method": "r²SCAN+U", "program": "dft", "energy_above_hull_meV_per_atom": 63, "magnetic_order": "ferromagnetic"}, "notes_on_the_results": {"notes": ["With 2% less and more volume (steps of 0.02 in ln V), and the shape and atoms relaxed, in the same magnetic order, the pressure changes by +3.76 and −3.43 GPa, which is a bulk modulus of 180 GPa.", "The integral of the spin density's size, which is 0.48 μB per atom, changes by −1.17% when squeezed and by +1.22% when stretched, so d ln m/d ln V is 0.60. The net moment doesn't change.", "The remaining notes are on the crystal's structure and ground state.", "The crystal comes out as a metal with its U, which suits insulators: a U favours moments, and an order of charges or orbitals that would open a gap can be missed."]}, "run_times": {"this_property": ["r²SCAN+U relaxation in a fixed cell, 3 runs (14 atoms, 8×8×8 k-mesh, spin-polarised): from 8 s (1 step) to 17 s (3 steps) on 16 vCPUs (AMD EPYC), summing to 41 s."]}}